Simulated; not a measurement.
{"formula": "Ba3Sr5Cu4Co4O24", "space_group": "Cm", "property": "relaxed structure and formation energy", "method": {"name": "r²SCAN+U (U = 2.3 eV on Co)", "program": "dft", "known_error": "On oxides and halides with a U in our tests, it missed measured formation enthalpies by 0.03 eV per atom and volumes by 1% on average. Its competing phases and elements may have used any of our builds. Put on one zero, their energies agreed within 0.13 meV per atom in nine of ten, but about one magnetic run in fifty ended in another state."}, "notes": ["The hull is built from a list of measured and predicted phases of these elements, in the same method. Most of those were relaxed by a learned potential and then loosely by DFT, which in a few left the potential's cell as it was.", "The energies of the metals with a U, and of O₂, F₂ and Cl₂, each have a shift that is fitted to measured formation enthalpies.", "The states at the Fermi level are averaged over about 0.1 eV.", "A label such as Ba1 counts that element's sites, in the structure's order.", "r²SCAN+U can choose the wrong magnetic order, or give one to a crystal that really has none."], "caution": "Some of these results are doubtful; see the notes after them.", "values": {"formation_energy_eV_per_atom": -1.711, "energy_above_hull_meV_per_atom": 138, "band_gap_eV": 0.0, "states_at_fermi_level_per_eV_per_atom": 0.4, "unenhanced_sommerfeld_coefficient_mJ_per_K2_per_mol_of_atoms": 0.94, "density_g_per_cm3": 6.08, "volume_Å3_per_atom": 11.77, "magnetic_order": "ferrimagnetic", "kind_of_order_is_decided_in_this_method": true, "net_moment_μB_per_formula_unit": 1.19, "dimensions_of_bonding": 3, "is_polar": true, "nearest_neighbours_Å": {"Co–O": 1.72, "Cu–O": 1.91, "Sr–O": 2.63, "Ba–O": 2.74}, "neighbours": {"Ba1 and Ba2": "12 O at 2.74 to 2.84 Å [BaO₁₂ cuboctahedron]", "Sr1, Sr2 and Sr4": "12 O at 2.63 to 2.86 Å [SrO₁₂ cuboctahedron]", "Sr3": "12 O at 2.63 to 2.79 Å [SrO₁₂ cuboctahedron]", "Cu1 and Cu2": "6 O at 1.91 to 1.96 Å [CuO₆ octahedron, angles 87 to 94°]", "Cu3": "6 O at 1.91 to 2.08 Å [CuO₆ octahedron, angles 87 to 94°]", "Co1": "6 O at 1.72 to 2.00 Å [CoO₆ octahedron, uneven bonds, angles 87 to 94°]", "Co2": "6 O (5 at 1.82 to 1.87 and 1 at 2.34 Å) [CoO₆ octahedron, uneven bonds, angles 84 to 96°]", "Co3": "6 O at 1.81 to 2.08 Å [CoO₆ octahedron, uneven bonds]", "O1": "2 Cu at 1.91 and 1.94 Å (179° apart) and 4 Sr (1 at 2.68, 2 at 2.70 and 1 at 2.73 Å)", "O2": "2 Cu at 1.93 and 1.96 Å (176° apart), 1 Sr at 2.65 Å and 3 Ba (2 at 2.74 and 1 at 2.81 Å)", "O3": "2 Co at 1.72 and 2.34 Å (180° apart), 3 Ba (2 at 2.78 and 1 at 2.79 Å) and 1 Sr at 2.78 Å", "O4": "2 Co at 1.81 and 1.87 Å (178° apart) and 4 Sr (1 at 2.76, 2 at 2.82 and 1 at 2.86 Å)", "O5 and O11": "1 Cu at 1.91 to 1.92 Å, 1 Co at 1.97 to 1.98 Å (Cu–O–Co 176 to 177°), 3 Sr at 2.67 to 2.76 Å and 1 Ba at 2.82 Å", "O6": "2 Cu at 1.95 Å (175° apart), 2 Sr at 2.63 and 2.65 Å and 2 Ba at 2.79 and 2.80 Å", "O7 and O10": "1 Cu at 1.91 to 1.93 Å, 1 Co at 1.98 to 2.00 Å (Cu–O–Co 173 to 176°), 2 Sr at 2.66 to 2.69 Å and 2 Ba at 2.81 to 2.84 Å", "O8": "2 Co at 1.82 and 2.08 Å (173° apart), 3 Sr (1 at 2.77, 1 at 2.79 and 1 at 2.82 Å) and 1 Ba at 2.78 Å", "O9": "2 Co at 1.85 and 2.06 Å (179° apart), 2 Sr at 2.73 Å and 2 Ba at 2.84 Å", "O12": "2 Cu at 1.95 Å (176° apart), 3 Sr (1 at 2.63, 1 at 2.68 and 1 at 2.72 Å) and 1 Ba at 2.80 Å", "O13": "1 Co at 1.84 Å, 1 Cu at 2.08 Å (Co–O–Cu 178°), 1 Sr at 2.73 Å and 3 Ba (1 at 2.75, 1 at 2.77 and 1 at 2.79 Å)", "O14": "1 Co at 1.81 Å, 1 Cu at 2.02 Å (Co–O–Cu 178°) and 4 Sr at 2.73 to 2.79 Å"}, "shortest_distances_of_other_pairs_Å": {"Sr–Cu": 3.3, "Sr–Co": 3.3, "Ba–Cu": 3.35, "Ba–Co": 3.37, "Co–Co": 3.68, "Sr–Sr": 3.81, "Ba–Sr": 3.82, "Cu–Co": 3.82, "Cu–Cu": 3.85, "Ba–Ba": 3.87}, "lowest_mixture_of_other_formulas": [{"formula": "BaCoO3", "space_group": "P6_3/mmc", "share_of_atoms": 0.375, "formation_energy_eV_per_atom": -1.956, "structure_is_from": "the Materials Project"}, {"formula": "SrCu2O4", "space_group": "I4_1/a", "share_of_atoms": 0.35, "formation_energy_eV_per_atom": -1.552, "structure_is_by_analogy": true}, {"formula": "SrO2", "space_group": "C2/c", "share_of_atoms": 0.171, "formation_energy_eV_per_atom": -2.196, "structure_is_from": "OQMD"}, {"formula": "Sr6Co5O15", "space_group": "R3", "share_of_atoms": 0.059, "formation_energy_eV_per_atom": -2.112, "structure_is_from": "the Materials Project"}, {"formula": "SrCo3O6", "space_group": "C2", "share_of_atoms": 0.045, "formation_energy_eV_per_atom": -1.619, "structure_is_by_analogy": true}], "energy_above_that_mixture_meV_per_atom": 138}, "structure": {"cell": {"a": 11.027, "b": 11.028, "c": 7.742, "beta": 89.98}, "sites": [["Ba", "2a", 0, 0, 0], ["Ba", "4b", 0.2484, 0.2485, 0.9998], ["Sr", "2a", 0.0031, 0, 0.4943], ["Sr", "2a", 0.4954, 0, 0.0011], ["Sr", "2a", 0.4936, 0, 0.4932], ["Sr", "4b", 0.2486, 0.2445, 0.4936], ["Cu", "2a", 0.2485, 0, 0.2485], ["Cu", "2a", 0.2489, 0, 0.7457], ["Cu", "4b", 0.4978, 0.25, 0.2505], ["Co", "2a", 0.7467, 0, 0.2463], ["Co", "2a", 0.7465, 0, 0.7219], ["Co", "4b", 0.4978, 0.2497, 0.7445], ["O", "2a", 0.2502, 0, 0.4957], ["O", "2a", 0.2548, 0, 0.9988], ["O", "2a", 0.7473, 0, 0.0243], ["O", "2a", 0.744, 0, 0.4804], ["O", "4b", 0.1174, 0.3755, 0.2546], ["O", "4b", 0.1238, 0.1256, 0.2594], ["O", "4b", 0.1253, 0.1235, 0.7373], ["O", "4b", 0.13, 0.3842, 0.7477], ["O", "4b", 0.3659, 0.3821, 0.7353], ["O", "4b", 0.3748, 0.3717, 0.2637], ["O", "4b", 0.375, 0.1202, 0.7407], ["O", "4b", 0.3758, 0.1222, 0.2549], ["O", "4b", 0.4975, 0.247, 0.9815], ["O", "4b", 0.4999, 0.2474, 0.5111]], "relaxed_in": "r²SCAN+U (U = 2.3 eV on Co)", "before_relaxation": {"source": "a calculated one from the Materials Project", "space_group": "Cm", "cell": {"a": 11.221, "b": 11.213, "c": 7.823, "beta": 90.03}, "sites": [["Ba", "2a", 0, 0, 0], ["Ba", "4b", 0.2481, 0.2481, 0.9999], ["Sr", "2a", 0.0014, 0, 0.4968], ["Sr", "2a", 0.495, 0, 0.0006], ["Sr", "2a", 0.4949, 0, 0.4972], ["Sr", "4b", 0.2485, 0.2459, 0.4966], ["Cu", "2a", 0.2484, 0, 0.2492], ["Cu", "2a", 0.2483, 0, 0.7467], ["Cu", "4b", 0.4979, 0.2497, 0.25], ["Co", "2a", 0.7455, 0, 0.2509], ["Co", "2a", 0.7473, 0, 0.7422], ["Co", "4b", 0.4983, 0.2484, 0.7449], ["O", "2a", 0.2509, 0, 0.4982], ["O", "2a", 0.2555, 0, 0.9978], ["O", "2a", 0.7449, 0, 0.0172], ["O", "2a", 0.7465, 0, 0.4832], ["O", "4b", 0.1206, 0.3767, 0.255], ["O", "4b", 0.1229, 0.1264, 0.2626], ["O", "4b", 0.1229, 0.126, 0.7364], ["O", "4b", 0.1267, 0.3831, 0.7422], ["O", "4b", 0.3666, 0.3812, 0.7395], ["O", "4b", 0.3724, 0.3743, 0.2587], ["O", "4b", 0.3763, 0.1229, 0.7411], ["O", "4b", 0.377, 0.1227, 0.2583], ["O", "4b", 0.4976, 0.245, 0.9847], ["O", "4b", 0.4982, 0.2494, 0.5091]]}}, "notes_on_the_results": {"notes": ["DFT reaches this structure both by itself and after a learned potential has taken the relaxation's first steps. No distortion of lower symmetry was looked for, except any that an order of spins or orbitals brings, so the crystal may be unstable against one.", "Through its 12 O, Ba1 shares faces with 4 Ba, 2 Sr, 4 Cu and 4 Co, and corners with 12 Sr. Through its 12 O, Ba2 shares faces with 2 Ba, 4 Sr, 4 Cu and 4 Co, and corners with 4 Ba and 8 Sr. Through its 12 O, each Sr shares faces with 0 to 4 Ba, 2 to 6 Sr, 4 Cu and 4 Co, and corners with 4 to 8 Ba and 4 to 8 Sr. Through its 6 O, Cu1 shares faces with 3 Ba and 5 Sr, and corners with 6 Cu (Cu–O–Cu 175 to 179°). Through their 6 O, Cu2 and Cu3 each share faces with 3 Ba and 5 Sr, and corners with 2 Cu (Cu–O–Cu 175 to 179°) and 4 Co. Through their 6 O, Co1 and Co3 each share faces with 3 Ba and 5 Sr, and corners with 4 Cu and 2 Co (Co–O–Co 173 to 180°). Through its 6 O, Co2 shares faces with 3 Ba and 5 Sr, and corners with 6 Co (Co–O–Co 173 to 180°).", "The formation energy is relative to bcc Ba, fcc Sr (ferromagnetic in r²SCAN, unlike the real metal; the moments lower that metal by about 8 meV per Sr atom), fcc Cu, Co's fitted energy and O₂'s fitted energy.", "The SrO₂ in the mixture lies 9 meV per atom below a measured form, which is in space group I4/mmm (COD 1010114).", "No other structure of this formula was found to lie lower.", "In its magnetic order, a distortion shifts atoms by up to 0.02 Å, which is averaged out in the structure that is given. Before that averaging, half of Co3 has 6 O at 1.80 to 2.09 Å and half has 6 O at 1.81 to 2.09 Å; half of Co2 has 6 O (5 at 1.82 to 1.88 and 1 at 2.34 Å) and half has 6 O (5 at 1.82 to 1.87 and 1 at 2.34 Å).", "Occupations of the d shells' natural orbitals, out of 1 for each spin, with U = 2.3 eV on Co: Co1, majority 1.00 × 3, 0.89, 0.75 and minority 0.99, 0.45, 0.32, 0.31, 0.27; Co2, majority 1.00 × 3, 0.96, 0.80 and minority 0.54, 0.52, 0.47, 0.34, 0.31; Co3, majority 1.00 × 3, 0.94, 0.84 and minority 0.99, 0.47, 0.27, 0.24, 0.22.", "The electrons with a U may settle in several states, and this is the lowest that a search found in this cell.", "The crystal comes out as a metal with its U, which suits insulators: a U favours moments, and an order of charges or orbitals that would open a gap can be missed."]}, "run_times": {"relaxation_and_ground_state": ["The learned potential PET-OMat, first guess at the structure, which DFT may not use (40 atoms): 8 s on 4 vCPUs (Intel Xeon).", "r²SCAN+U single point, 55 runs: from 18 s (40 atoms, 16 k-points, spin-polarised) to 17 min (80 atoms, 120 k-points, spin-polarised) on 16 vCPUs, summing to 2.6 h.", "r²SCAN+U search for the lowest filling of the orbitals, 3 runs (spin-polarised, light settings): from 2.1 min to 7.5 min (both of those: 40 atoms, 8 k-points) on 16 vCPUs, summing to 12 min.", "r²SCAN+U relaxation, 4 runs (spin-polarised): from 2.4 min (40 atoms, 32 k-points, 6 steps) to 29 min (80 atoms, 54 k-points, 9 steps) on 16 vCPUs, summing to 48 min.", "r²SCAN+U single point, 16 runs (40 atoms, spin-polarised): from 80 s (16 k-points) to 18 min (54 k-points, light settings) on 16 vCPUs, summing to 89 min.", "r²SCAN+U single point with band energies (80 atoms, 120 k-points, bands at 111 k-points, spin-polarised): 21 min on 16 vCPUs (Intel Xeon).", "Together these used 87 vCPU-hours."]}}